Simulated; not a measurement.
{"formula": "Tl3NdPm2Te6", "space_group": "C2/m", "property": "refractive index and optical absorption", "method": {"name": "r²SCAN+rVV10 by independent particles, moved to HSE06's gap, without excitons, local fields, phonons or spin–orbit coupling", "program": "our DFT code", "known_error": "We have no test with 4f electrons held in the core, and in our tests on 54 other crystals with direct gaps over 1.2 eV, it missed the refractive index measured below the gap by 3% on average."}, "notes": ["The onsets share the error of HSE06's gap. In our tests on six semiconductors with 4f electrons in the core, HSE06's gap was narrower than the measured one, mostly an edge of absorption, by 0.35 eV on average and by up to 0.6.", "Coordinates of k are in the reciprocal axes of the conventional cell.", "The remaining notes are on the crystal's structure and ground state.", "Nd and Pm are calculated as trivalent, with their 4f electrons held in the core, so those moments and levels are left out. Their PAW files are pslibrary's, regenerated with an added f projector that was set by agreement with VASP.", "Without spin–orbit coupling, a narrow gap in r²SCAN+rVV10 of a compound of Sb, Te, Hg or Tl can be too wide as well as too narrow.", "With spin–orbit coupling a gap in r²SCAN+rVV10 is usually too narrow, so it needn't be nearer the real one than the gap without.", "The ground state's values with spin–orbit coupling are our DFT code's without it, plus the changes that VASP finds in r²SCAN, since our DFT code can't add it with our PAW files that hold 4f electrons in the core."], "caution": "Some of these results are doubtful; see the notes after them.", "structure": {"cell": {"a": 7.811, "b": 13.53, "c": 8.488, "beta": 107.86}, "sites": [["Tl", "2a", 0, 0, 0], ["Tl", "4g", 0, 0.3339, 0], ["Nd", "2d", 0, 0.5, 0.5], ["Pm", "4h", 0, 0.1667, 0.5], ["Te", "4i", 0.239, 0, 0.7221], ["Te", "8j", 0.2417, 0.3325, 0.7226]], "relaxed_in": "r²SCAN+rVV10", "starting_structure": "a calculated one from the Alexandria database"}, "values": {"refractive_index_at_long_wavelengths": 3.0, "electronic_permittivity": 8.98, "refractive_index_at_589_nm": 3.53, "refractive_index_at_589_nm_by_polarisation": {"along b": 3.53, "along a": 3.53, "perpendicular to the ab plane": 3.54}, "birefringence_at_long_wavelengths": 0.022, "birefringence_at_589_nm": 0.017, "abbe_number": null, "onset_of_direct_absorption_at_1_per_μm_eV": 2.22, "onset_above_band_gap_eV": 1.29, "onset_of_direct_absorption_at_10_per_μm_eV": 2.77, "direct_absorption_at_589_nm_per_μm": 0.09, "efficiency_of_an_ideal_solar_cell_0.5_μm_thick_by_direct_absorption_percent": 5.8}, "ground_state": {"method": "r²SCAN+rVV10", "program": "our DFT code", "energy_above_hull_meV_per_atom": 0, "magnetic_order_without_4f_moments": "none"}, "notes_on_the_results": {"notes": ["Every transition is moved up by 0.31 eV, which makes the least direct gap 1.80 eV, as in HSE06. The band gap in HSE06 is 0.92 eV, and without phonons nothing is absorbed between the two.", "The transition across r²SCAN+rVV10's least direct gap, at the zone-boundary point k = (0, 0, 0.5), is weak: its Kane energy 2|p|²/m is 0.02 eV, as a mean over polarisations. That is summed over the 2 transitions within about 0.03 eV of the lowest. The first transition at that point whose mean Kane energy is 1 eV or more lies 0.99 eV higher.", "Direct absorption that is under 1 per μm, but can still matter in a thick piece, begins at the least direct gap of 1.80 eV.", "The polarisations' onsets lie close together: their spread, from where one reaches 1 per μm to where all do, is 0.04 eV.", "Up to 9 eV, the mean ε₂, smoothed by 0.1 eV, has peaks of 13 at 3.1 eV and 19 at 4.5 eV.", "Light of 589 nm lies above the direct gap, so the index there is the real part of a complex one, which we haven't tested and which can change fast with the wavelength. The mean index rises by 0.5489 from 656 to 486 nm, for an Abbe number of 4.6, which doesn't count, since the crystal absorbs at or near those wavelengths.", "Sunlight (AM1.5G) offers 51.9 mA/cm² above the band gap of 0.92 eV, of which a film 500 nm thick on a mirror, with no reflection at its front, absorbs 10.7 by direct transitions. With only the radiative loss of a perfect absorber with that gap, a film's efficiency would be 5.8%. With so indirect a gap a real film also absorbs with a phonon's help, as silicon does, and could be far more efficient.", "If p, d or f levels of Tl and Te form a band edge, spin–orbit coupling mixes them, which can brighten a weak or forbidden transition, though not one that parity forbids. The 4f electrons of Nd and Pm are held in the core, so every transition from or to them is missing, and the real crystal can absorb light below these onsets.", "Spin–orbit coupling, which is left out, narrows the least direct gap by an estimated 0.17 eV, and may move the onsets by as much. The absorption at 589 nm could then be much stronger.", "The remaining notes are on the crystal's structure and ground state.", "The ground state's band edges weren't searched for again with spin–orbit coupling, so its gap with that may be too wide."]}, "run_times": {"this_property": ["Our DFT code, HSE06 single point with band energies (12 atoms, 36 k-points, bands at 6 k-points): 2.9 min on 32 vCPUs (Intel Xeon).", "Our DFT code, r²SCAN+rVV10 single point with independent-particle optics (12 atoms, 100 k-points, 172 bands, k·p interpolation between the k-points): 32 s on 16 vCPUs (AMD EPYC).", "Our DFT code, r²SCAN+rVV10 single point with independent-particle optics (12 atoms, 100 k-points, 1 k-point for the optics, 36 empty bands): 32 s on 16 vCPUs (Intel Xeon).", "Together these used 1.8 vCPU-hours."]}}